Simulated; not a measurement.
{"formula": "In", "space_group": "I4/mmm", "property": "dilute substitutional solute", "of": {"solute": "P"}, "method": {"name": "r²SCAN supercell, relaxed in a fixed cell and corrected for its strain", "program": "dft", "known_error": "In pure non-magnetic metals, plain r²SCAN missed 22 measured heats of solution by 0.13 eV on average and up to 0.5, 32 changes of volume by 0.6 Å³ and up to 3.8, with transition metals' the worst, and 18 bindings with a vacancy by 0.07 eV and up to 0.2, and all three heats at saturation were 0.3 to 0.7 eV too high."}, "notes": ["One atom of P took the place of one of In in a supercell of 48 atoms that repeats every 9.3 Å, and the atoms were relaxed in the fixed cell.", "No site between the atoms was calculated. Each relaxation kept its starting symmetry, so a lower form with less would have been missed. Zero-point motion and the entropy of vibrations are left out."], "values": {"replaces": "In", "heat_of_solution_from_its_element_eV": 0.93, "heat_of_solution_at_saturation_eV": 1.69, "change_of_volume_Å3_per_solute_atom": -6.8, "strongest_binding_with_a_neighbouring_vacancy_eV": null}, "structure": {"cell": {"a": 3.286, "c": 4.872}, "sites": [["In", "2a", 0, 0, 0]], "relaxed_in": "r²SCAN", "starting_structure": "a measured one from the Crystallography Open Database"}, "ground_state": {"method": "r²SCAN", "program": "dft", "energy_above_hull_meV_per_atom": 0, "magnetic_order": "none"}, "notes_on_the_results": {"notes": ["With a vacancy of In at 3.37 Å, a check fails. Of the 24 atoms over 5.7 Å away, it moves 23 by more than the 0.5 Å that is allowed. The largest such move is In's 1.57 Å, so the supercell may be too small for it, or the crystal unstable. With the atom put back, the supercell doesn't return to the crystal's state, but stays 0.38 eV above it. So any figure below for the binding energy is only as calculated, and doesn't count as a value.", "Its heat of solution is 0.93 eV, counted from black P (space group Cmce; measured enthalpies usually start from red P or else from white P, which lies higher). At saturation the heat is 1.69 eV, with a chemical potential, counted from the element at 0 K, of −0.76 eV for P, in equilibrium with solid InP from the Materials Project. The higher that is, the less dissolves.", "Relaxing moves the nearest atoms: 12 In by 0.12 Å inwards on average. By the cell's stress and the host's bulk modulus, each atom of P would shrink the crystal by 6.8 Å³, or 26% of a mean atom's volume. No moment was put on the solute.", "Its binding energy with a vacancy of In at 3.37 Å is 0.58 eV, so they attract. There the P moves 1.35 Å towards the empty site, which is 40% of the way. With other neighbours it is 0.23 eV for In at 3.29 Å. Each is counted from the solute and the vacancy in cells of their own, with every cell corrected for its strain."]}, "run_times": {"this_property": ["Choice of a supercell: 3 s on 16 vCPUs (Intel Xeon).", "r²SCAN single point, 3 runs (1 atom, 6,144 k-points): 31 to 36 s each on 4 vCPUs (AMD EPYC), summing to 1.7 min.", "r²SCAN single point, 5 runs (128 k-points): from 45 s to 3.5 min (both of those: 47 atoms) on 16 vCPUs (AMD EPYC), summing to 9.7 min.", "r²SCAN relaxation in a fixed cell, 8 runs (18 k-points): from 25 s (48 atoms, 5 steps) to 3.4 min (47 atoms, 20 steps) on 16 vCPUs, summing to 11 min.", "Together these used 5.8 vCPU-hours.", "Its runs, timed or not, include those on the perfect crystal, but not any shared ones behind its elements' energies and its competing phases."]}}